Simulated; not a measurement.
{"material": "A free film of polar orthorhombic (Pca2₁) Hf0.5Zr0.5O2 with (101) faces, 3 layers of cations thick, at its crystal's own lattice, bare", "series": ["A free film of polar orthorhombic (Pca2₁) Hf0.5Zr0.5O2 with (101) faces, at its crystal's own lattice, bare. What changes is the thickness.", "A free film of a compound in the phase polar orthorhombic (Pca2₁) with (101) faces, 3 layers of cations thick, at its crystal's own lattice, bare. What changes is the compound.", "A free film of Hf0.5Zr0.5O2 with faces that come from the fluorite cube's {110}, 3 layers of cations thick, at its crystal's own lattice, bare. What changes is the phase and its face."], "method": "Plane-wave PAW DFT in VASP 6.6.1, with static nuclei and a 600 eV cutoff, on a neutral periodic film of Zr3Hf3O12 with 14 Å of vacuum and a dipole correction. It was cut from the crystal's r²SCAN+rVV10 structure (indexed on a cell of 5.248, 5.039 and 5.061 Å at 90.0°, 90.2° and 90.0°), with a face of 5.039 × 7.304 Å at 90.0°. Hf and Zr fill alternate planes, which cross the film. Energies are on a 2×1 k-mesh that is shifted off Γ. Levels are on a 2×2 one with Γ, which can miss a band's edge, and so are HSE06's energies, as differences from r²SCAN+rVV10's. One-shot HSE06 is HSE06's energy and levels on r²SCAN+rVV10's orbitals, without self-consistency. There is no vibrational energy, substrate or electrode. The learned potential PET-MAD, with an electrostatic term of ours, relaxed 474 arrangements of a face on 1 cut between the layers of cations, with the inside held, and then 22 whole films. It also relaxed 10 starts made from the forms that like films take at another thickness or strain, in a smaller cell or in a like compound, or from its own with Hf and Zr exchanged. With steps from PET-MAD, r²SCAN+rVV10 relaxed 6 structures, and this is the lowest. The others ended +0.00, +0.00, +0.00, +0.00 and +0.00 eV from it. One that only DFT keeps may have little or no barrier against leaving its phase. No larger cell was searched, and no other phase unless this film or a like one fell into it. Every atom was free, with no symmetry. The other functionals' values are single points on that structure and on its crystal's. By our own marks, a film keeps its phase if at most a twentieth of its middle layers' bonds break, as few are new, and as vectors they lie within 0.35 Å of the crystal's on average. A bond that moves by over 1.2 Å counts as broken.", "known_errors": ["r²SCAN+rVV10's bare surface energies, as means over Wulff shapes, against 17 measured on oxides, nearly all by calorimetry on powders: 28% off on average (our mark is 25%), and 7 are too large in size; the changes between them are 79% off (mark 50%), and 37 of 49 go the right way. This missed our marks. The measurements disagree too: monoclinic ZrO2 has 3.45 J/m² by its heat of solution (Radha et al., 2009), and 1.93 by that of adsorbing water (Drazin and Castro, 2015).", "r²SCAN+rVV10's shifts of the outer atoms, against 18 from diffraction on TiO2, Al2O3, MgO and ZnO: 64% off on average (our mark is 40%), and 12 are too large in size; 16 of 18 have the right sign. This missed our marks.", "The crystals' ionisation energies in HSE06, one-shot or self-consistent, against 9 from photoemission on oxides and GaN: 7% off on average (our mark is 10%), and 3 are too large in size; the changes between them are 71% off (mark 50%), and 24 of 27 go the right way. This missed our marks.", "A search with twice the effort, from another seed, found a lower form, by over 0.02 J/m², in 0 of 40 bare films that keep their phase. The largest gain was 0.00 J/m², or 0% of their mean surface energy.", "The records give the forms so found, but a film with no such start may have missed as much.", "In PBEsol, Quantum ESPRESSO's energies for each area differ from VASP's by 1.1% on average, in 82 of our bare films.", "On average over the 306 of our bare Hf0.5Zr0.5O2 films that had both, one-shot HSE06 differs from self-consistent HSE06 by 0.2% in the energy for each area, +0.05 eV (+0.6%) in the ionisation energy and +0.13 eV (+2.4%) in the gap."], "doubts": ["Some of these results are doubtful; see the notes after them."], "thickness_at_the_crystal's_density_nm": 0.55, "r²SCAN+rVV10_phase": "Of the 17 bonds that its middle has as cut, it has broken 1, and it has made 1 new. As vectors they lie 0.59 Å from the crystal's. The coordination there is 5.8. So it has left its phase, as it was cut.", "energies": {"about": "The film's energy over that of its crystal, for the area of its two faces, so it's their mean.", "excess_energy_J_per_m2": {"r²SCAN+rVV10": 1.891, "r²SCAN": 1.651, "PBEsol": 1.553, "LDA": 1.811, "one-shot HSE06": 1.505, "HSE06": 1.503, "spread_as_percent_of_the_main_value": 21}, "the_compound's_usual_phase": "monoclinic (P2₁/c)", "the_film's_energy_over_that_phase's_crystal_meV_per_cation": {"r²SCAN+rVV10": 1486.5, "r²SCAN": 1318.4, "PBEsol": 1244.0, "LDA": 1430.0, "one-shot HSE06": 1218.4, "HSE06": 1217.0}, "its_own_crystal's_part_of_that_meV_per_cation": {"r²SCAN+rVV10": 38.7, "r²SCAN": 54.6, "PBEsol": 55.2, "LDA": 43.3, "one-shot HSE06": 66.1, "HSE06": 66.5}}, "r²SCAN+rVV10_stress": {"about": "The film's stress beyond its crystal's, as the mean of its two faces. It's positive where a face would shrink, and x is along the cell's first axis.", "excess_stress_N_per_m": {"xx": -1.02, "yy": 2.73, "xy": -0.25}}, "r²SCAN+rVV10_polarisation": {"the_crystal's_bound_charge_by_formal_charges": "0.87 e on each face of the cell (38 μC/cm²), positive on the bottom"}, "levels_eV": {"the_top's_vacuum_over_the_bottom's": {"r²SCAN+rVV10": -0.07, "r²SCAN": -0.07, "PBEsol": -0.07, "LDA": -0.07, "HSE06": -0.08}, "about_the_edges": "Against the vacuum beside each face. The film's own edges are its last filled and first empty levels, wherever in the film they lie.", "the_film's_own_edges": {"r²SCAN+rVV10": {"top": {"ionisation_energy": 7.03, "electron_affinity": 3.15}, "bottom": {"ionisation_energy": 7.1, "electron_affinity": 3.22}, "gap": 3.88}, "one-shot HSE06": {"top": {"ionisation_energy": 7.78, "electron_affinity": 2.71}, "bottom": {"ionisation_energy": 7.86, "electron_affinity": 2.78}, "gap": 5.07}, "HSE06": {"top": {"ionisation_energy": 7.74, "electron_affinity": 2.78}, "bottom": {"ionisation_energy": 7.82, "electron_affinity": 2.86}, "gap": 4.96}}}, "r²SCAN+rVV10_structure": {"about": "Coordinations are Hoppe's effective ones, with their weighted bond lengths. An anion's charge is Bader's, with its hydrogens'. A face's anions are those down to 1.2 Å under its outer layer of cations.", "space_group_within_0.05_A": "P1", "its_cut_leaves_two_like_faces": false, "the_crystal": {"coordination": 6.8, "bond_A": 2.139, "bader_charge_e": 2.67, "anions": ["4 O on 3 cations at 2.11 Å, -1.33 e", "4 O on 4 cations at 2.18 Å, -1.34 e"]}, "layers_of_cations_from_the_top": {"coordination": [4.8, 5.8, 4.8], "bond_A": [2.058, 2.09, 2.054], "bader_charge_e": [2.58, 2.63, 2.57]}, "spacings_between_them_A": [1.665, 1.651], "their_changes_from_the_crystal's_percent": [-8.4, -9.2], "each_face's_anions_and_any_foreign_ones_inside": {"top": ["2 O on 2 cations at 1.99 Å, -1.24 e", "2 O on 3 cations at 2.14 Å, -1.32 e"], "bottom": ["2 O on 2 cations at 1.99 Å, -1.24 e", "2 O on 3 cations at 2.14 Å, -1.32 e"]}, "cell_A": [[5.039, 0.0, 0.0], [0.0, 7.304, 0.0], [0.0, 0.0, 19.3]], "fractional_positions": {"O": "0.1051 0.3137 0.6371; 0.5740 0.6955 0.6156; 0.0823 0.8350 0.5923; 0.5152 0.2998 0.5654; 0.9899 0.5283 0.5137; 0.4956 0.9796 0.5011; 0.0081 0.1351 0.4993; 0.4886 0.5823 0.4872; 0.9721 0.8159 0.4366; 0.3993 0.2714 0.4066; 0.9010 0.4210 0.3847; 0.3794 0.7998 0.3629", "Hf": "0.2887 0.5283 0.5878; 0.7697 0.7755 0.5307; 0.2622 0.0091 0.4191", "Zr": "0.2285 0.1008 0.5850; 0.7142 0.3268 0.4695; 0.1955 0.5845 0.4101"}}, "notes_on_the_results": {"doubts": ["This film has left the phase that it was cut from, so its values are those of what it became, and its energy for each area isn't that phase's surface energy. "]}, "run_times": ["a crystal's r²SCAN+rVV10 relaxation in VASP, with steps from PET-MAD, 5 runs (12 to 24 atoms): 246 to 776 s each on 16 vCPUs (AMD EPYC, Intel Xeon).", "a search of the faces with the learned potential PET-MAD, 2 runs (18 atoms): 120 to 191 s each on 16 vCPUs (Intel Xeon).", "a film's r²SCAN+rVV10 relaxation in VASP, with steps from PET-MAD, 6 runs (18 atoms): 185 to 1,748 s each on 8 vCPUs (AMD EPYC, Intel Xeon).", "relaxations with the learned potential PET-MAD, 2 runs (18 atoms): 42 to 43 s each on 8 vCPUs (AMD EPYC).", "a film's single points in VASP, in r²SCAN+rVV10, r²SCAN, PBEsol and the LDA, with Bader's charges by critic2 (18 atoms): 238 s on 8 vCPUs (AMD EPYC).", "a film's one-shot HSE06 single point in VASP, after one in r²SCAN+rVV10 (18 atoms): 170 s on 16 vCPUs (AMD EPYC).", "a film's HSE06 single point in VASP, after one in r²SCAN+rVV10 (18 atoms): 887 s on 16 vCPUs (AMD EPYC).", "a crystal's single points in VASP, in r²SCAN+rVV10, r²SCAN, PBEsol and the LDA, with Bader's charges by critic2 (12 atoms): 143 s on 8 vCPUs (Intel Xeon).", "a crystal's one-shot HSE06 single point in VASP, after one in r²SCAN+rVV10, 3 runs (12 atoms): 174 to 288 s each on 8 vCPUs (AMD EPYC).", "a crystal's HSE06 single point in VASP, after one in r²SCAN+rVV10, 3 runs (12 atoms): 929 to 1,161 s each on 32 vCPUs (AMD EPYC).", "a crystal's single points in VASP, in r²SCAN+rVV10, r²SCAN, PBEsol and the LDA, with Bader's charges by critic2, 2 runs (12 atoms): 169 to 322 s each on 16 vCPUs (AMD EPYC)."]}